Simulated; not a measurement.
{"formula": "Sr4FeSbO8", "space_group": "Cmmm", "property": "infrared spectrum", "method": {"name": "r²SCAN+U (U = 2.5 eV on Fe), from the harmonic vibrations at Γ and the Born charges, with those charges from Berry phases, and with the electronic permittivity in HSE06", "program": "dft", "known_error": "In our tests of r²SCAN on 200 measured infrared and Raman lines of 41 crystals, half of the frequencies were within 1.6% and nine in ten within 7%, soft ones worst, but no intensity was compared with a measurement; none of those tests was on a magnet."}, "notes": ["In our tests HSE06's electronic permittivity was 5% below the measured one in MnO, and 7 to 25% below PBEsol+U's in four oxides.", "By symmetry, the optical modes are 6Ag + 5B1g + 2B2g + 5B3g, seen in Raman spectra alone; 7B1u + 6B2u + 7B3u, seen in infrared spectra alone; and Au, seen in neither.", "Only a few kinds of bond are examined in naming a mode's motion, so it may also stretch others.", "The magnetic order has less symmetry than the atoms, and the modes are averaged over its domains, so any splitting that it causes is left out.", "The lines are at their harmonic, transverse frequencies, and a negative one is imaginary. Stability away from Γ wasn't calculated. Intensities are areas, averaged over directions and for a mole of the formula as it's written. A relative one has the largest as 100, and is null where symmetry forbids the line. Brackets give the direction of the field that is absorbed. Only the main shares of the kinetic energy are given.", "The values leave out spin–orbit coupling.", "The remaining notes are on the crystal's structure and ground state.", "In our tests on oxides, the gap in r²SCAN with a U missed measured ones by 0.5 eV on average, and was about as often too wide as too narrow.", "r²SCAN+U can choose the wrong magnetic order, or give one to a crystal that really has none."], "caution": "Some of these results are doubtful; see the notes after them.", "structure": {"cell": {"a": 5.604, "b": 12.591, "c": 5.602}, "sites": [["Sr", "4i", 0, 0.3529, 0], ["Sr", "4j", 0, 0.1445, 0.5], ["Fe", "2a", 0, 0, 0], ["Sb", "2c", 0.5, 0, 0.5], ["O", "4i", 0, 0.161, 0], ["O", "4j", 0, 0.3404, 0.5], ["O", "8o", 0.2523, 0, 0.2543]], "relaxed_in": "r²SCAN+U (U = 2.5 eV on Fe)", "starting_structure": "a guess, made by putting other elements into another crystal's structure, and relaxing or resizing it with learned potentials"}, "values": {"infrared_active_lines": 20, "strongest_line_cm-1": 345, "its_intensity_km_per_mol": 2254, "total_intensity_km_per_mol": 10765, "highest_polar_longitudinal_frequency_cm-1": 757, "lines": [{"frequency_cm-1": -18, "symmetry": "B3g", "relative_intensity": null, "raman_active": true, "kinetic_energy": "O 65%, Sr 35%"}, {"frequency_cm-1": 74, "symmetry": "B1g", "relative_intensity": null, "raman_active": true, "kinetic_energy": "Sr 64%, O 36%"}, {"frequency_cm-1": 87, "symmetry": "B2g", "relative_intensity": null, "raman_active": true, "kinetic_energy": "O 100%"}, {"frequency_cm-1": 89, "symmetry": "B3u (∥ a)", "relative_intensity": 11, "raman_active": false, "kinetic_energy": "Sr 81%"}, {"frequency_cm-1": 95, "symmetry": "B1u (∥ c)", "relative_intensity": 18, "raman_active": false, "kinetic_energy": "Sr 70%, O 22%"}, {"frequency_cm-1": 110, "symmetry": "B3g", "relative_intensity": null, "raman_active": true, "kinetic_energy": "Sr 84%, O 16%"}, {"frequency_cm-1": 113, "symmetry": "B1g", "relative_intensity": null, "raman_active": true, "kinetic_energy": "Sr 88%"}, {"frequency_cm-1": 138, "symmetry": "B3g", "relative_intensity": null, "raman_active": true, "kinetic_energy": "Sr 79%, O 21%"}, {"frequency_cm-1": 140, "symmetry": "B2u (∥ b)", "relative_intensity": 0, "raman_active": false, "kinetic_energy": "Sr 92%"}, {"frequency_cm-1": 141, "symmetry": "B3u (∥ a)", "relative_intensity": 24, "raman_active": false, "kinetic_energy": "Sr 56%, O 26%"}, {"frequency_cm-1": 148, "symmetry": "B1u (∥ c)", "relative_intensity": 17, "raman_active": false, "kinetic_energy": "Sr 64%, O 20%"}, {"frequency_cm-1": 169, "symmetry": "Ag", "relative_intensity": null, "raman_active": true, "kinetic_energy": "Sr 99%"}, {"frequency_cm-1": 190, "symmetry": "B1g", "relative_intensity": null, "raman_active": true, "kinetic_energy": "O 56%, Sr 44%"}, {"frequency_cm-1": 192, "symmetry": "B2u (∥ b)", "relative_intensity": 20, "raman_active": false, "kinetic_energy": "Sr 45%, Sb 31%, O 20%"}, {"frequency_cm-1": 204, "symmetry": "B3u (∥ a)", "relative_intensity": 0, "raman_active": false, "kinetic_energy": "O 75%, Sb 19%"}, {"frequency_cm-1": 206, "symmetry": "Ag", "relative_intensity": null, "raman_active": true, "kinetic_energy": "Sr 100%"}, {"frequency_cm-1": 225, "symmetry": "B1u (∥ c)", "relative_intensity": 5, "raman_active": false, "kinetic_energy": "O 77%, Sb 18%"}, {"frequency_cm-1": 239, "symmetry": "B3u (∥ a)", "relative_intensity": 19, "raman_active": false, "kinetic_energy": "O 67%, Fe 30%"}, {"frequency_cm-1": 244, "symmetry": "B2u (∥ b)", "relative_intensity": 0, "raman_active": false, "kinetic_energy": "Fe 71%, Sb 17%"}, {"frequency_cm-1": 252, "symmetry": "B3g", "relative_intensity": null, "raman_active": true, "kinetic_energy": "O 98%"}, {"frequency_cm-1": 254, "symmetry": "B1u (∥ c)", "relative_intensity": 21, "raman_active": false, "kinetic_energy": "Fe 51%, O 47%"}, {"frequency_cm-1": 257, "symmetry": "B1g", "relative_intensity": null, "raman_active": true, "kinetic_energy": "O 97%"}, {"frequency_cm-1": 283, "symmetry": "Au", "relative_intensity": null, "raman_active": false, "kinetic_energy": "O 100%"}, {"frequency_cm-1": 285, "symmetry": "B3u (∥ a)", "relative_intensity": 52, "raman_active": false, "kinetic_energy": "O 74%, Fe 20%"}, {"frequency_cm-1": 288, "symmetry": "B1u (∥ c)", "relative_intensity": 46, "raman_active": false, "kinetic_energy": "O 79%"}, {"frequency_cm-1": 345, "symmetry": "B2u (∥ b)", "relative_intensity": 100, "raman_active": false, "kinetic_energy": "O 66%, Sb 20%"}, {"frequency_cm-1": 374, "symmetry": "B3g", "relative_intensity": null, "raman_active": true, "kinetic_energy": "O 100%"}, {"frequency_cm-1": 374, "symmetry": "B3u (∥ a)", "relative_intensity": 3, "raman_active": false, "kinetic_energy": "Sb 36%, O 33%, Fe 27%"}, {"frequency_cm-1": 384, "symmetry": "B1u (∥ c)", "relative_intensity": 2, "raman_active": false, "kinetic_energy": "O 42%, Sb 28%, Fe 24%"}, {"frequency_cm-1": 384, "symmetry": "B1g", "relative_intensity": null, "raman_active": true, "kinetic_energy": "O 99%"}, {"frequency_cm-1": 415, "symmetry": "Ag", "relative_intensity": null, "raman_active": true, "kinetic_energy": "O 100%"}, {"frequency_cm-1": 452, "symmetry": "B2u (∥ b)", "relative_intensity": 11, "raman_active": false, "kinetic_energy": "O 96%", "motion": "stretches Fe–O"}, {"frequency_cm-1": 462, "symmetry": "Ag", "relative_intensity": null, "raman_active": true, "kinetic_energy": "O 99%"}, {"frequency_cm-1": 565, "symmetry": "B2u (∥ b)", "relative_intensity": 31, "raman_active": false, "kinetic_energy": "O 93%", "motion": "stretches Sb–O"}, {"frequency_cm-1": 581, "symmetry": "Ag", "relative_intensity": null, "raman_active": true, "kinetic_energy": "O 100%", "motion": "stretches Sb–O"}, {"frequency_cm-1": 588, "symmetry": "B2g", "relative_intensity": null, "raman_active": true, "kinetic_energy": "O 100%", "motion": "stretches Sb–O and Fe–O"}, {"frequency_cm-1": 678, "symmetry": "B1u (∥ c)", "relative_intensity": 48, "raman_active": false, "kinetic_energy": "O 93%", "motion": "stretches Sb–O and Fe–O"}, {"frequency_cm-1": 680, "symmetry": "B3u (∥ a)", "relative_intensity": 48, "raman_active": false, "kinetic_energy": "O 93%", "motion": "stretches Sb–O and Fe–O"}, {"frequency_cm-1": 777, "symmetry": "Ag", "relative_intensity": null, "raman_active": true, "kinetic_energy": "O 100%", "motion": "stretches Sb–O and Fe–O"}]}, "ground_state": {"method": "r²SCAN+U", "program": "dft", "energy_above_hull_meV_per_atom": 0, "magnetic_order": "antiferromagnetic"}, "notes_on_the_results": {"notes": ["The Born charges, as means over directions and each element's atoms, are 2.46 for Sr, 3.93 for Fe, 4.81 for Sb and −2.32 for O. A line's dipole needn't follow from the mean Born charges, since their principal values run from −3.44 to −1.62 for O.", "The lowest vibration at Γ, at 18i cm⁻¹, is too near zero to tell whether the crystal would distort."]}, "run_times": {"this_property": ["r²SCAN+U finite-difference Γ-point phonons with their ground state (28 atoms, 36 k-points, spin-polarised): 6.2 min on 16 vCPUs (AMD EPYC).", "r²SCAN+U single point with Berry-phase polarisation, 27 runs (28 atoms, 80 k-points, spin-polarised): 17 to 58 s each on 16 vCPUs (AMD EPYC), summing to 20 min.", "HSE06 single point (28 atoms, 12 k-points, spin-polarised): 37 s on 16 vCPUs (AMD EPYC).", "HSE06 DFPT permittivity and Born charges with their ground state (28 atoms, 12 k-points, further k-points of its own for the field's response, spin-polarised): 4.4 min on 32 vCPUs (AMD EPYC).", "Together these used 9.5 vCPU-hours."]}}